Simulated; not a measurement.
{"formula": "TaNbAu2", "space_group": "Cmm2", "property": "Mössbauer parameters", "of": {"nucleus": "197Au"}, "method": {"name": "r²SCAN", "program": "dft", "known_error": "Those of linear gold(I) were 11 to 38% too small, and those of square-planar gold(III) up to 1.9 mm/s off, most of all where the measured one is near zero."}, "notes": ["Spin–orbit coupling is left out, which can move the gradients at and beside Ta and Au. In our tests it moved some heavy elements' by next to nothing, and Bi's in Bi₂Se₃ by over half.", "Where the asymmetry is near 1, the signs and Vzz's axis say little.", "The line was fitted to shifts from −1.47 to +2.45 mm/s, so one outside that range may be further off."], "structure": {"cell": {"a": 3.754, "b": 4.295, "c": 8.754}, "sites": [["Ta", "2a", 0, 0, 0], ["Nb", "2b", 0, 0.5, 0.2558], ["Au", "2a", 0, 0, 0.5001], ["Au", "2b", 0, 0.5, 0.7596]], "relaxed_in": "r²SCAN", "starting_structure": "a calculated one from the Alexandria database"}, "values": {"sites": {"Au1": {"isomer_shift_mm_per_s": null, "quadrupole_splitting_mm_per_s": 0.47, "Vzz_1e21_V_per_m2": 4.1, "asymmetry": 0.71, "Vzz_axis": "along a"}, "Au2": {"isomer_shift_mm_per_s": null, "quadrupole_splitting_mm_per_s": 0.68, "Vzz_1e21_V_per_m2": 5.75, "asymmetry": 0.87, "Vzz_axis": "along a"}}}, "ground_state": {"method": "r²SCAN", "program": "dft", "energy_above_hull_meV_per_atom": 50, "magnetic_order": "none"}, "notes_on_the_results": {"notes": ["The parameters are for atoms at rest. Velocities are for the γ ray of 77.3 keV. The splitting has the sign of eQVzz, for the ground level's tabulated quadrupole moment Q of +547 mb (Stone, IAEA, INDC(NDS)-0833, 2021). A site's number counts its element's sites in the structure's order.", "At Au1 the isomer shift comes out as +2.33 mm/s.", "At Au2 the isomer shift comes out as +2.47 mm/s.", "By Löwdin's projections in the DFT code, Au1's d orbitals hold 9.65 electrons, and dxy + dx²−y² − (dxz + dyz)/2 − dz² is −0.01, with z along the axis of Vzz; Au2's d orbitals hold 9.63 electrons, and dxy + dx²−y² − (dxz + dyz)/2 − dz² is −0.01, with z along the axis of Vzz. These counts move charge from anions to cations, so they compare only between sites with like neighbours, and to about 0.03 electron. A positive imbalance makes Vzz more positive, but uneven p orbitals, which aren't counted, often outweigh it.", "The isomer shift is against a source in Pt, from the density at the nucleus by a straight line that is fitted to the measured shifts of 12 sites. It misses those by nearly a fifth of their range, so the shift isn't given as a value."]}, "run_times": {"this_property": ["r²SCAN single point with electric field gradients (4 atoms, 14,400 k-points): 2.1 min on 16 vCPUs (Intel Xeon).", "r²SCAN single point with electric field gradients on a coarser k-mesh as a check (4 atoms, 5,808 k-points): 1.9 min on 4 vCPUs (Intel Xeon).", "r²SCAN single point (4 atoms, 3,240 k-points): 62 s on 4 vCPUs (AMD EPYC).", "Together these used 45 vCPU-minutes."]}}